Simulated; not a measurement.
{"formula": "Cu9Al2Ge", "space_group": "P4/mmm", "property": "plasma frequency and Fermi velocity", "method": {"name": "r²SCAN", "program": "The DFT code and BoltzTraP2 26.3.1", "known_error": "In our tests on 28 metals, its plasma frequencies missed the measured ones by 13% in the median and were mostly too high, most of all in the magnets Fe and FeSn, at 1.7 and 2.6 times the measured."}, "notes": ["BoltzTraP2 interpolated the bands from 2223 irreducible k-points. The sums over the Fermi surface are at 300 K, without spin–orbit coupling. The plasma frequency is Drude's, unscreened. All electrons are taken to have one mean free path λ, which isn't calculated. Correlations that make electrons heavier are left out."], "structure": {"cell": {"a": 3.652, "c": 10.936}, "sites": [["Cu", "1a", 0, 0, 0], ["Cu", "2e", 0, 0.5, 0.5], ["Cu", "2g", 0, 0, 0.3327], ["Cu", "4i", 0, 0.5, 0.1674], ["Al", "2h", 0.5, 0.5, 0.3342], ["Ge", "1c", 0.5, 0.5, 0]], "relaxed_in": "r²SCAN", "starting_structure": "a calculated one from the Alexandria database"}, "values": {"plasma_frequency_eV": 7.45, "rms_fermi_velocity_1e5_m_per_s": 9.77, "resistivity_times_mean_free_path_1e-16_ohm_m2": 8.97, "lowest_plasma_frequency_eV": 7.14, "highest_plasma_frequency_eV": 7.6, "resistivity_times_mean_free_path_along_best_axis_1e-16_ohm_m2": 8.61, "resistivity_times_mean_free_path_along_worst_axis_1e-16_ohm_m2": 9.81}, "ground_state": {"method": "r²SCAN", "program": "dft", "energy_above_hull_meV_per_atom": 21, "magnetic_order": "none"}, "notes_on_the_results": {"notes": ["The plasma frequency is 7.60 eV in the ab plane and 7.14 along c, with a root mean square of 7.45. On their own k-mesh, these sums have 0.27 states per eV and atom at the Fermi level.", "The resistivity times λ is 8.61 × 10⁻¹⁶ Ω m² in the ab plane and 9.81 along c, with a harmonic mean of 8.97."]}, "run_times": {"this_property": ["r²SCAN single point with band energies (12 atoms, 324 k-points, bands at 60 k-points): 12 s on 4 vCPUs (AMD EPYC).", "r²SCAN single point with band energies, 11 runs (12 atoms, 324 k-points): from 9 s (bands at 140 k-points) to 25 s (bands at 741 k-points) on 16 vCPUs (AMD EPYC), summing to 3.1 min.", "BoltzTraP2, band interpolation and Boltzmann transport, 5 runs (12 atoms, 7 bands): from 13 s (140 irreducible k-points) to 66 s (2,223 irreducible k-points) on 4 vCPUs (AMD EPYC), summing to 2.5 min.", "Together these used 61 vCPU-minutes."]}}